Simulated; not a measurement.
{"formula": "MgSiN2", "space_group": "Pna2_1", "property": "core-level binding energy in X-ray photoemission", "of": {"line": "Si 2p3/2"}, "method": {"name": "HSE06 without the valence electrons' spin–orbit coupling, with a core electron taken out of one atom in a supercell of 64 atoms, and the valence electrons relaxed (ΔSCF)", "program": "dft", "known_error": "In our tests without moments, this calculation in HSE06 missed 25 measured lines of B to Ti by 0.45 eV on average, mostly on the low side."}, "notes": ["The hole leaves the supercell charged. The DFT code adds 0.58 eV for its periodic images, with the electrons' permittivity of 4.0 to 4.1 that it gives in r²SCAN.", "Counted from the valence band's top, an energy tells as much of that top as of the atom's charge, and a spectrum that is counted from the Fermi level would lie higher.", "The energies are the calculation's own, with no measured line to set their scale. In the supercell, the DFT code's search for a lower state of the electrons was off. Satellites, vibrations and surfaces are left out.", "The remaining notes are on the crystal's structure and ground state.", "The gap in r²SCAN is typically 20 to 30% too narrow, by our tests."], "caution": "The crystal's structure or ground state is in some doubt; see the notes after the results.", "values": {"binding_energy_from_the_valence_band_top_eV": 98.64, "counted_from": "the valence band's top"}, "structure": {"cell": {"a": 5.272, "b": 6.453, "c": 4.985}, "sites": [["Mg", "4a", 0.0846, 0.1228, 0], ["Si", "4a", 0.0701, 0.6254, 0.0124], ["N", "4a", 0.0484, 0.5953, 0.3594], ["N", "4a", 0.1094, 0.1557, 0.4229]], "relaxed_in": "r²SCAN", "starting_structure": "a calculated one from the Materials Project"}, "ground_state": {"method": "r²SCAN", "program": "dft", "energy_above_hull_meV_per_atom": 0, "magnetic_order": "none"}, "notes_on_the_results": {"notes": ["The same calculation in plain r²SCAN gives 100.95 eV. Part of that difference is the core's own, and alike in all of the element's crystals.", "The remaining notes are on the crystal's structure and ground state.", "Learned potentials relaxed some other structures of this formula and put them higher, and DFT didn't calculate them, so one may still be lower."]}, "run_times": {"this_property": ["HSE06 single point (16 atoms, 32 k-points): 19 s on 16 vCPUs (AMD EPYC).", "r²SCAN DFPT permittivity and Born charges with their ground state (16 atoms, 72 k-points, further k-points of its own for the field's response): 10 s on 16 vCPUs (AMD EPYC).", "pydefect, image-charge correction: 1 s on 4 vCPUs (AMD EPYC).", "HSE06 ΔSCF core-level binding energy from a ground state and a spin-polarised core-hole run (64 atoms, 8 k-points): 21 min on 16 vCPUs (AMD EPYC).", "r²SCAN single point (16 atoms, 32 k-points): 5 s on 4 vCPUs (AMD EPYC).", "r²SCAN ΔSCF core-level binding energy from a ground state and a spin-polarised core-hole run (64 atoms, 8 k-points): 43 s on 16 vCPUs (AMD EPYC).", "Together these used 5.9 vCPU-hours."]}}